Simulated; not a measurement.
{"fragment": "CH3CH2O", "formula": "C2H5O", "covered_by": "(EtCp)*, 4 in the cell, or 2.3 a nm²", "abbreviations": {"EtCp": "ethylcyclopentadienyl, C7H9"}, "face": "Mo(110)", "about": "Part of a network of reactions for the thermal atomic layer deposition of Mo on itself. The slab was cut from the crystal at rev-vdW-DF2's lattice (a = 3.149 Å), and is 6.7 Å thick, with its lowest 50% of atoms held. In rev-vdW-DF2's tests of this slab with Cl, CO and an adatom, a finer k-mesh than the energies' moved an energy of adsorption by up to 0.03 eV (1.5%), a wider cell (where the site was the same) by 0.02 eV (0.8%), and more held layers by 0.02 eV (0.9%), where the percentages are of those energies' mean size. ", "method": "Plane-wave PAW DFT in our DFT code. rev-vdW-DF2 made the structures and vibrations, from starts that learned potentials proposed, and r²SCAN+rVV10, optB88-vdW and RPBE are single points on those structures. optB88-vdW is close kin to rev-vdW-DF2, so their agreement shows little. RPBE has no dispersion, so it binds large fragments too weakly, to the slab and to each other. A star marks what is adsorbed. Energies are electronic, with no zero-point energy unless they say so. PET-MAD ran with D3 dispersion. The slab is Mo100, with its lowest 50 atoms held, in a cell of 1.75 nm² by 25 Å, with a dipole correction. Its k-mesh is 2×2 shifted for structures and 3×3 for energies, which are extrapolated from a Gaussian smearing of 0.2 eV. Each energy had a search for lower electronic states. rev-vdW-DF2's also tested for a magnet, and the other methods have spin only where it found one. In a bond or a structure the slab's atoms are marked (s) and the layer's (l), and z is from the slab's highest atom under the layer alone. Atoms count as bonded within 1.22 times the sum of their covalent radii plus 0.1 Å, and hollows of different stacking aren't told apart. Wavenumbers are with the slab held still, so by the reduced mass the stretch of a bond to one of its atoms is too low, by up to about half where that atom is much the lighter. The layer is held still too, so the stretch of a heavy atom's bond to one of its light atoms can be several times too low. The layer's copies are spectators, and whatever the equation names is added to them. Every structure has that same count, which stay whole on the slab but are arranged anew, and its energy is taken against the layer alone, as its own search arranged it, which needn't be the lowest way. What is added can squeeze the spectators into the rest of a small cell, which can cost more than on a wide face at this coverage. Only a metal atom that is added, bare or in a complex, may bond to spectators, and not if one of its ligands is their like. Any other bond to one counts as another species, and so as another step. Whether such a layer would form, or last at a process's temperature, isn't tested here.", "the_layer_alone_in_rev-vdW-DF2": {"copies_by_their_bonds": {"C to 1 Mo; C to 2 Mo (×4)": 3, "C to 1 Mo (×2); C to 2 Mo; C to 3 Mo (×2)": 1}}, "known_errors": ["Against 9 binding energies of H, O and small molecules on Ru, Rh and Ir, derived from measurements, the mean absolute error was 0.33 eV (29% of the mean size) in rev-vdW-DF2, 0.49 (43%) in r²SCAN+rVV10, 0.33 (29%) in optB88-vdW and 0.29 (25%) in RPBE. In rev-vdW-DF2, all of them were too strong. RPBE's error is mostly that of NH₃ and two alkanes, which it binds too weakly or not at all. In rev-vdW-DF2, 7 differences between them of over 0.2 eV (0.61 on average) were 25% off, and 100% had the right sign. So rev-vdW-DF2 missed our pass mark (0.2 eV and 25%, with differences under 50% off and 85% right in sign). Trends between faces are barely tested. No measured case had a halogen, a precursor or a large ligand, or was on Mo or a compound.", "That check is of clean faces. Among spectators only two values were checked, water's binding among O on Ru and CO's barrier to burning among O on Rh (with 0.44 of a layer, against the measured 0.5), and the mean absolute error was 0.18 eV (20% of the mean size) in rev-vdW-DF2, 0.33 (37%) in r²SCAN+rVV10, 0.18 (21%) in optB88-vdW and 0.27 (30%) in RPBE. These are too few for a pass.", "A lower arrangement may exist. A fragment that is no step's reactant has seldom had such a start.", "Of 161 random states and tops on covered faces, a search twice as long from another seed found one lower by over 0.1 eV for 29 (18%), by 1.12 eV at most, and only a higher one for 25. It found one for 1 of the 2 that had none.", "In 14 random cases with no spin in the narrower cells, VASP's r²SCAN+rVV10 gave the saddles' heights over their two ends within 0.008 eV of this program's on average (1.0% of their mean size), and 0.04 eV at worst."], "search": "The learned potential PET-MAD relaxed 73 starts, and then 32 changes to the lowest. Some were set aside, as it broke up (1 start); a spectator broke up (1 start). Another learned potential relaxed the lowest again. DFT relaxed 5 of the proposed structures. The given state is from one that was taken from the path of a step.", "reaction": "2 CH4(g) + H2O(g) → CH3CH2O* + 2.5 H2(g)", "its_energy_eV": {"covered": {"rev-vdW-DF2": 0.15, "r²SCAN+rVV10": 0.23, "optB88-vdW": -0.08, "RPBE": 1.55, "range": "1.63 eV, 324% of their mean size (0.31 eV without RPBE)", "signs": "differ"}, "clean": {"rev-vdW-DF2": -0.16, "r²SCAN+rVV10": -0.14, "optB88-vdW": -0.27, "RPBE": 0.97}}, "rise_from_the_clean_face_eV": {"rev-vdW-DF2": 0.31, "r²SCAN+rVV10": 0.37, "optB88-vdW": 0.18, "RPBE": 0.59, "range": "0.41 eV, 113% of their mean size (0.19 eV without RPBE)", "signs": "agree"}, "in_rev-vdW-DF2": {"bonded": "O to 3 Mo", "bonded_on_the_clean_face": "O to 3 Mo", "bonds_to_the_slab_Å": {"O8–Mo(s)": [2.16, 2.23, 2.28]}, "own_bonds_Å": {"C1–H2": 1.1, "C1–H3": 1.1, "C1–H4": 1.1, "C1–C5": 1.51, "C5–H6": 1.1, "C5–H7": 1.1, "C5–O8": 1.45}, "bader_charge_e": -0.64, "bader_charges_e": {"C1": 0.02, "H2": 0.01, "H3": 0.01, "H4": 0.0, "C5": 0.47, "H6": 0.0, "H7": 0.0, "O8": -1.15}, "work_function_eV": {"the_layer_alone": 3.34, "with_it": 3.28}, "wavenumbers_cm-1": "74 139 165 195 204 230 302 478 776 839 994 1068 1116 1247 1326 1352 1421 1434 1451 2904 2940 2952 3016 3048", "to_the_nearest_spectators_Å": ["H2–H(l) 2.06", "H3–H(l) 2.17", "H6–H(l) 2.18"], "structure_Å": "C1 0.00 0.00 3.58; H2 -0.15 -1.09 3.59; H3 -0.91 0.47 3.17; H4 0.14 0.34 4.61; C5 1.22 0.38 2.76; H6 1.43 1.46 2.87; H7 2.11 -0.17 3.10; O8 1.04 0.11 1.34; Mo(s) -0.50 -0.75 -0.11; Mo(s) 2.31 -0.85 -0.11; Mo(s) 1.29 1.76 -0.14; H(l) -1.32 -2.37 2.48; H(l) -0.95 2.51 2.41; H(l) 2.56 3.30 2.54"}, "notes": ["Some of the clean face's values are from a cell of another width."], "run_times": ["a search for a fragment's layers with the learned potential PET-MAD (244 atoms): 8,285 s on 16 vCPUs (AMD EPYC).", "anneals by molecular dynamics, and relaxations with a learned potential, and not DFT (164 atoms): 132 s on one shared H100.", "relaxations with a learned potential, and not DFT, 2 runs (164 to 172 atoms): 1 to 2 s each on one shared H100.", "rev-vdW-DF2 relaxation of a slab in our DFT code, 9 runs (164 to 172 atoms): 252 to 925 s each on 16 vCPUs (AMD EPYC, Intel Xeon).", "a run of our DFT code that needed more memory, 2 runs (164 to 172 atoms): 286 to 347 s each on 16 vCPUs (AMD EPYC).", "rev-vdW-DF2 single point on a slab in our DFT code, with a search for lower electronic states, 2 runs (164 to 172 atoms): 280 to 299 s each on 32 vCPUs (AMD EPYC).", "a search for a fragment's poses with the learned potential PET-MAD (108 atoms): 529 s on 16 vCPUs (AMD EPYC).", "a search for a fragment's poses among spectators with the learned potential PET-MAD (172 atoms): 1,700 s on 16 vCPUs (Intel Xeon).", "rev-vdW-DF2 single point on a slab in our DFT code, with a search for lower electronic states, 2 runs (164 atoms): 218 to 1,869 s each on 16 vCPUs (Intel Xeon).", "r²SCAN+rVV10 single point on a slab in our DFT code, with a search for lower electronic states, 2 runs (164 to 172 atoms): 633 to 673 s each on 16 vCPUs (Intel Xeon).", "optB88-vdW single point on a slab in our DFT code, with a search for lower electronic states, 2 runs (164 to 172 atoms): 133 to 138 s each on 16 vCPUs (AMD EPYC).", "RPBE single point on a slab in our DFT code, with a search for lower electronic states, 2 runs (164 to 172 atoms): 225 to 348 s each on 16 vCPUs (Intel Xeon).", "rev-vdW-DF2 force constants of an adsorbate by finite differences in our DFT code, 2 runs (172 atoms): 903 to 984 s each on 16 vCPUs (AMD EPYC)."]}